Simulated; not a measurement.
{"formula": "CaLaGaO4", "space_group": "Pnma", "property": "refractive index and optical absorption", "method": {"name": "r²SCAN by independent particles, moved to HSE06's gap, without excitons, local fields, phonons or spin–orbit coupling", "program": "dft", "known_error": "In our tests on 54 crystals with direct gaps over 1.2 eV, it missed the refractive index measured below the gap by 3% on average, while Abbe numbers were about a quarter too high, and absorption near the edge was often only half the measured."}, "notes": ["r²SCAN misplaces the f levels of La, so the transitions from or to them are unreliable.", "The remaining notes are on the crystal's structure and ground state.", "A measured crystal that otherwise matches it is reported with a distortion to a lower symmetry, which the calculated one lacks.", "The gap in r²SCAN is typically 20 to 30% too narrow, by our tests."], "caution": "The crystal's structure or ground state is in some doubt; see the notes after the results.", "structure": {"cell": {"a": 11.805, "b": 6.864, "c": 5.343}, "sites": [["Ca", "4a", 0, 0, 0], ["La", "4c", 0.2201, 0.25, 0.4874], ["Ga", "4c", 0.4107, 0.25, 0.9315], ["O", "4c", 0.0521, 0.25, 0.7263], ["O", "4c", 0.4098, 0.25, 0.271], ["O", "8d", 0.1611, 0.54, 0.2704]], "relaxed_in": "r²SCAN", "starting_structure": "a measured one from the Crystallography Open Database"}, "values": {"refractive_index_at_long_wavelengths": 1.82, "electronic_permittivity": 3.3, "refractive_index_at_589_nm": 1.85, "refractive_index_at_589_nm_by_polarisation": {"along a": 1.85, "along b": 1.84, "along c": 1.84}, "birefringence_at_long_wavelengths": 0.007, "birefringence_at_589_nm": 0.009, "abbe_number": 43, "onset_of_direct_absorption_at_1_per_μm_eV": 5.33, "onset_above_band_gap_eV": 0.18, "onset_of_direct_absorption_at_10_per_μm_eV": 6.2, "direct_absorption_at_589_nm_per_μm": 0, "efficiency_of_an_ideal_solar_cell_0.5_μm_thick_by_direct_absorption_percent": 0.0}, "ground_state": {"method": "r²SCAN", "program": "dft", "energy_above_hull_meV_per_atom": 0, "magnetic_order": "none"}, "notes_on_the_results": {"notes": ["Every transition is moved up by 1.07 eV, which makes the least direct gap 5.18 eV, as in HSE06. The band gap in HSE06 is 5.14 eV, and without phonons nothing is absorbed between the two.", "The transition across r²SCAN's least direct gap, at Γ, is weak: its Kane energy 2|p|²/m is 0.40 eV, as a mean over polarisations (0.00 along a, 1.2 along b and 0.00 along c). The first transition at that point whose mean Kane energy is 1 eV or more lies 0.12 eV higher.", "Some polarisation reaches 1 per μm at 5.29 eV, and at 5.46 eV all of them do, a spread of 0.18 eV. By axis, it is first reached at 5.31 eV along a, 5.29 eV along b and 5.46 eV along c.", "Up to 12 eV, the mean ε₂, smoothed, has a peak of 5.1 at 8.4 eV.", "The onsets share the error of HSE06's gap. In our tests on crystals other than halides to which it gave 4 to 6 eV, HSE06 missed 14 measured band gaps by 0.4 eV on average, nearly always too narrow, and 28 edges of absorption by as much, either way.", "The remaining notes are on the crystal's structure and ground state.", "The crystal's relaxation began in space group Pna2_1 with 28 atoms in the primitive cell, and ended within 0.03 Å of the higher symmetry of space group Pnma.", "Learned potentials relaxed some other structures of this formula and put them higher, and DFT didn't calculate them, so one may still be lower."]}, "run_times": {"this_property": ["HSE06 single point with band energies (28 atoms, 18 k-points, bands at 1 k-point): 2.0 min on 16 vCPUs (AMD EPYC).", "r²SCAN single point with independent-particle optics, 2 runs (28 atoms, 40 k-points): 51 s (1 k-point for the optics, 119 empty bands) and 15 min (158 empty bands) on 4 vCPUs.", "Together these used 96 vCPU-minutes."]}}